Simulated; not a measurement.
{"formula": "Nb4AlC2As", "space_group": "P-6m2", "property": "orbital make-up of the electronic states", "method": {"name": "r²SCAN, with Löwdin's projections of the states", "program": "our DFT code", "known_error": "In our tests on 61 crystals, our DFT code and VASP agreed within 0.05 eV on a centre and 1 point on a share nine times in ten, but another choice of orbitals often changes a share by 10 to 60% of itself, and typically moves a centre by 0.1 eV, or by 0.3 for an early metal's d and 0.7 for a metal's p."}, "notes": ["Our DFT code projects the states on free atoms' orbitals, made orthogonal by Löwdin's method, and our own script averages over energy, so counts and shares are approximate.", "A shell's centre is the mean energy of the middle 80% of its filled states, over all its element's atoms, and its marks are the means around their 10% and 90% points. Its count includes its share of the bonds, so a formally empty shell has one too.", "Energies are from the Fermi level, and states are counted down to −17 eV. A shell may have gaps between its marks, so its centre is a mean and needn't be a level. Weight in a distant band can pull a mark far out, and the centre too.", "Densities of states are of both spins, and are converged to about 5%, except beside narrow peaks and in dips. Those at the Fermi level are averaged over about 0.1 eV, so beside a steep edge they take in its tail.", "The rest of the states lies in shells that aren't named, such as most elements' outer s, or in no orbital, as between the atoms. Most metals' empty p shells aren't projected on, so their neighbours' counts and shares take in part of that weight."], "values": {"filled_shells": {"Nb 4d": {"electrons_per_atom": 4.1, "centre_eV": -3.42, "lower_mark_eV": null, "upper_mark_eV": -0.8}, "Al 3p": {"electrons_per_atom": 2.1, "centre_eV": -2.87, "lower_mark_eV": -6.4, "upper_mark_eV": -1.3}, "C 2p": {"electrons_per_atom": 3.1, "centre_eV": -4.7, "lower_mark_eV": -6.1, "upper_mark_eV": -3.3}, "As 4s": {"electrons_per_atom": 1.5, "centre_eV": -12.02, "lower_mark_eV": -13.4, "upper_mark_eV": -8.5}, "As 4p": {"electrons_per_atom": 3.5, "centre_eV": -4.15, "lower_mark_eV": -6.5, "upper_mark_eV": -1.5}}, "states_at_the_fermi_level_per_eV_per_atom": 0.36, "mean_states_per_eV_per_atom_in_ranges_from_the_fermi_level": {"−1.5 to 0 eV": 0.36, "−0.3 to 0 eV": 0.38, "0 to 0.3 eV": 0.33, "0 to 1.5 eV": 0.5}, "shares_at_the_fermi_level_percent": {"Nb 4d": 79, "C 2p": 6, "Al 3p": 6, "As 4p": 4, "As 4s": 2, "the rest": 4}, "states_at_the_fermi_level_per_eV_per_atom_of_its_element": {"Nb 4d": 0.58, "Al 3p": 0.16, "C 2p": 0.089, "As 4s": 0.051, "As 4p": 0.11}}, "structure": {"cell": {"a": 3.23, "c": 12.856}, "sites": [["Nb", "2g", 0, 0, 0.3535], ["Nb", "2h", "1/3", "2/3", 0.17], ["Al", "1a", 0, 0, 0], ["C", "2i", "2/3", "1/3", 0.2598], ["As", "1d", "1/3", "2/3", 0.5]], "relaxed_in": "r²SCAN", "starting_structure": "a calculated one from the Open Quantum Materials Database"}, "ground_state": {"method": "r²SCAN", "program": "our DFT code", "energy_above_hull_meV_per_atom": 35, "magnetic_order": "none"}, "notes_on_the_results": {"notes": ["Part of Nb 4d lies far down, among the s bands, which pull its lower mark down to −8.2 eV, so that isn't given as a value.", "Within 1.5 eV of the Fermi level the density of states, per eV and atom and averaged over about 0.1 eV, is highest (0.70) at −1.45 eV. It stays above half of that from −2.98 to −1.23 eV, which reaches beyond those 1.5 eV. Within 1.5 eV of the Fermi level it is lowest (0.20) at −0.80 eV."]}, "run_times": {"this_property": ["Our DFT code, r²SCAN single point with density of states (8 atoms, 507 k-points, 2,645-point k-mesh for the density of states): 41 s on 4 vCPUs (AMD EPYC)."]}}